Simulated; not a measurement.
{"formula": "Cs2MgNiBr6", "space_group": "R-3m", "property": "electric field gradients and quadrupole couplings", "method": {"name": "r²SCAN+U+rVV10 (U = 2.4 eV on Ni)", "program": "our DFT code", "known_error": "In our tests on 74 crystals, none a known magnet or with a U, 83 quadrupole couplings lay typically 10% from the measured ones, but small ones can be far off, and in four salts with nearly degenerate d orbitals Fe's Mössbauer splittings were mostly 1.6 to 3 times too large."}, "notes": ["The gradients are for atoms at rest. Vzz is the tensor's principal value of largest size. A coupling is the size of eQVzz/h, for the isotope's tabulated quadrupole moment Q (Stone, IAEA, INDC(NDS)-0833, 2021). A site's number counts its element's sites in the structure's order.", "The gradients are those of the magnetic state, whose order, uneven filling of the orbitals or slight distortion can give a site a gradient or an asymmetry that the structure's symmetry forbids. Where it makes a site's atoms differ, the largest is given. An NQR line leaves out the hyperfine field of that order, which would split it.", "The remaining notes are on the crystal's structure and ground state.", "In our tests on five chlorides and bromides, the gap in r²SCAN with a U was up to 1.5 eV too narrow.", "r²SCAN+U+rVV10 can choose the wrong magnetic order, or give one to a crystal that really has none."], "caution": "Some of these results are doubtful; see the notes after them.", "structure": {"cell": {"a": 7.497, "c": 37.094}, "sites": [["Cs", "6c", 0, 0, 0.1254], ["Cs", "6c", 0, 0, 0.291], ["Mg", "6c", 0, 0, 0.4139], ["Ni", "3a", 0, 0, 0], ["Ni", "3b", 0, 0, 0.5], ["Br", "18h", 0.1593, 0.8407, 0.4586], ["Br", "18h", 0.1626, 0.8374, 0.0402]], "relaxed_in": "r²SCAN+U+rVV10 (U = 2.4 eV on Ni)", "starting_structure": "a calculated one from the Alexandria database"}, "values": {"sites": {"Cs1": {"Vzz_1e21_V_per_m2": 1.63, "asymmetry": 0.0, "isotope": "133Cs", "quadrupole_coupling_size_MHz": 0.135, "highest_NQR_line_MHz": 0.029}, "Cs2": {"Vzz_1e21_V_per_m2": 1.84, "asymmetry": 0.0, "isotope": "133Cs", "quadrupole_coupling_size_MHz": 0.153, "highest_NQR_line_MHz": 0.033}, "Mg": {"Vzz_1e21_V_per_m2": -0.032, "asymmetry": 0.2, "isotope": "25Mg", "quadrupole_coupling_size_MHz": 0.152, "highest_NQR_line_MHz": 0.045}, "Ni1": {"Vzz_1e21_V_per_m2": -0.058, "asymmetry": 0.37, "isotope": "61Ni", "quadrupole_coupling_size_MHz": 0.226, "highest_NQR_line_MHz": 0.116}, "Ni2": {"Vzz_1e21_V_per_m2": -0.017, "asymmetry": 0.5, "isotope": "61Ni", "quadrupole_coupling_size_MHz": 0.067, "highest_NQR_line_MHz": 0.035}, "Br1": {"Vzz_1e21_V_per_m2": -15.0, "asymmetry": 0.76, "Vzz_axis": "at right angles to c", "isotope": "79Br", "quadrupole_coupling_size_MHz": 112, "highest_NQR_line_MHz": 61.0}, "Br2": {"Vzz_1e21_V_per_m2": 26.3, "asymmetry": 0.01, "Vzz_axis": "along its bonds to Mg and Ni", "isotope": "79Br", "quadrupole_coupling_size_MHz": 197, "highest_NQR_line_MHz": 98.3}}}, "ground_state": {"method": "r²SCAN+U+rVV10", "program": "our DFT code", "energy_above_hull_meV_per_atom": 27, "magnetic_order": "antiferromagnetic"}, "notes_on_the_results": {"notes": ["By Löwdin's projections, Br1's p orbital along the axis of Vzz holds 1.89 electrons, and the two across it 1.82 each on average; Br2's p orbital along the axis of Vzz holds 1.77 electrons, and the two across it 1.89 each on average. These counts move charge from anions to cations, so they compare only between sites with like neighbours, and to about 0.03 electron. In our tests an imbalance of under 0.2 electron followed the gradient poorly.", "The gradient at Ni1 and Ni2 is less sure than the known error says. In our repeats of gradients over 0.3 × 10²¹ V/m² that passed our other checks, our DFT code's and VASP's sizes differed by over a quarter at 17 of 48 sites of Ni and 12 of 44 of Ir, against 4% of all others."]}, "run_times": {"this_property": ["Our DFT code, r²SCAN+U+rVV10 single point with electric field gradients (40 atoms, 32 k-points, spin-polarised): 79 s on 16 vCPUs (Intel Xeon).", "Our DFT code, r²SCAN+U+rVV10 single point (40 atoms, 32 k-points, spin-polarised): 1.9 min on 16 vCPUs (Intel Xeon).", "Together these used 51 vCPU-minutes."]}}